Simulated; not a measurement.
{"formula": "Nb3N", "space_group": "Pnma", "property": "electric field gradients and quadrupole couplings", "method": {"name": "r²SCAN", "program": "dft", "known_error": "In our tests on 74 crystals, 83 quadrupole couplings of various elements lay typically 10% from the measured ones, and within 25% four times in five, though small ones can be far off."}, "notes": ["The gradients are for atoms at rest. Vzz is the tensor's principal value of largest size. A coupling is the size of eQVzz/h, for the isotope's tabulated quadrupole moment Q (Stone, IAEA, INDC(NDS)-0833, 2021). A site's number counts its element's sites in the structure's order."], "caution": "Some of these results are doubtful; see the notes after them.", "structure": {"cell": {"a": 5.517, "b": 8.014, "c": 5.471}, "sites": [["Nb", "4c", 0.0722, 0.25, 0.1332], ["Nb", "8d", 0.1637, 0.0732, 0.6577], ["N", "4a", 0, 0, 0]], "relaxed_in": "r²SCAN", "starting_structure": "a calculated one from the Alexandria database"}, "values": {"sites": {"Nb1": {"Vzz_1e21_V_per_m2": 9.53, "asymmetry": 0.14, "Vzz_axis": "at 90° to its shortest bond (to N)", "isotope": "93Nb", "quadrupole_coupling_size_MHz": 73.7, "highest_NQR_line_MHz": 12.3}, "Nb2": {"Vzz_1e21_V_per_m2": -6.82, "asymmetry": 0.04, "Vzz_axis": "at 35° to its shortest bond (to N)", "isotope": "93Nb", "quadrupole_coupling_size_MHz": 52.7, "highest_NQR_line_MHz": 8.79}, "N": {"Vzz_1e21_V_per_m2": -0.88, "asymmetry": 0.11, "isotope": "14N", "quadrupole_coupling_size_MHz": 0.437, "highest_NQR_line_MHz": 0.34}}}, "ground_state": {"method": "r²SCAN", "program": "dft", "energy_above_hull_meV_per_atom": 76, "magnetic_order": "none"}, "notes_on_the_results": {"notes": ["By Löwdin's projections, Nb1's d orbitals hold 4.13 electrons, and dxy + dx²−y² − (dxz + dyz)/2 − dz² is −0.05, with z along the axis of Vzz; Nb2's d orbitals hold 4.18 electrons, and dxy + dx²−y² − (dxz + dyz)/2 − dz² is +0.26, with z along the axis of Vzz. These counts move charge from anions to cations, so they compare only between sites with like neighbours, and to about 0.03 electron. A positive imbalance makes Vzz more positive, but uneven p orbitals, which aren't counted, often outweigh it.", "At N, a coarser mesh of k-points may change the gradient by up to a quarter, or by 0.04 × 10²¹ V/m² where it is small."]}, "run_times": {"this_property": ["r²SCAN single point with electric field gradients, 2 runs (16 atoms): 10 s (392 k-points) and 16 s (768 k-points) on 16 vCPUs (AMD EPYC).", "r²SCAN single point (16 atoms, 392 k-points): 16 s on 16 vCPUs (AMD EPYC).", "Together these used 11 vCPU-minutes."]}}